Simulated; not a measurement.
{"formula": "CsFePuCl6", "space_group": "C2", "property": "Bader charges", "method": {"name": "r²SCAN+U (U = 2.5 eV on Fe and 1 eV on Pu), with Bader's analysis of the density", "program": "our DFT code", "known_error": "In our tests on over 100 crystals, our DFT code's and VASP's mean charges of an element differed by 0.01 e in the median, and by about 0.3 e at most, in perchlorates, where our DFT code's match a calculation with all the electrons."}, "notes": ["A Bader charge is not an oxidation state: in a salt it's usually smaller, and in an alloy it also counts how the atoms share the space.", "Our own script averages the atoms' charges, and gives any maximum of the density on a bond between two like atoms of a non-metal or metalloid to those atoms.", "The values leave out spin–orbit coupling.", "The remaining notes are on the crystal's structure and ground state.", "An order of f orbitals can distort a crystal far more here than it really does.", "In our tests on five chlorides and bromides, the gap in r²SCAN with a U was up to 1.5 eV too narrow.", "With spin–orbit coupling a gap in r²SCAN+U is usually too narrow, so it needn't be nearer the real one than the gap without.", "r²SCAN+U can choose the wrong magnetic order, or give one to a crystal that really has none."], "caution": "The crystal's structure or ground state is in some doubt; see the notes after the results.", "structure": {"cell": {"a": 6.782, "b": 11.94, "c": 7.775, "beta": 91.09}, "sites": [["Cs", "2a", 0, 0, 0], ["Fe", "2b", 0, 0.3363, 0.5], ["Pu", "2b", 0, 0.6633, 0.5], ["Cl", "4c", 0.1309, 0.4894, 0.308], ["Cl", "4c", 0.1638, 0.1935, 0.3059], ["Cl", "4c", 0.2004, 0.8231, 0.3167]], "relaxed_in": "r²SCAN+U (U = 2.5 eV on Fe and 1 eV on Pu)", "starting_structure": "a calculated one from the Alexandria database"}, "values": {"mean_charges_e": {"Cs": 0.91, "Fe": 1.38, "Pu": 2.07, "Cl": -0.73}, "mean_basin_volumes_Å3": {"Cs": 39.7, "Fe": 11.2, "Pu": 20.7, "Cl": 33.7}}, "ground_state": {"method": "r²SCAN+U", "program": "our DFT code", "energy_above_hull_meV_per_atom": 40, "magnetic_order": "ferrimagnetic", "kind_of_order_is_decided_in_this_method": false}, "notes_on_the_results": {"notes": ["The basins leave out 13% of the cell, where the density is under 0.001 electrons per bohr³.", "The remaining notes are on the crystal's structure and ground state.", "The crystal's relaxation began in space group P312 with 9 atoms in the primitive cell, and didn't keep that symmetry.", "The ground state's moments on plutonium are the spins alone, without the orbital moments that spin–orbit coupling brings. The real moments on plutonium, and their order, may be quite different, or they may vanish.", "The magnetic order is undecided, since the lowest states are too close to rank with confidence."]}, "run_times": {"this_property": ["Our DFT code, r²SCAN+U single point with Bader charges (9 atoms, 144 k-points, spin-polarised): 2.0 min on 16 vCPUs (Intel Xeon)."]}}